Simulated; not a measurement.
{"formula": "Mg2PdAg", "space_group": "Fm-3m", "property": "Bader charges", "method": {"name": "r²SCAN, with Bader's analysis of the density", "program": "our DFT code", "known_error": "In our tests on over 100 crystals, our DFT code's and VASP's mean charges of an element differed by 0.01 e in the median, and by about 0.3 e at most, in perchlorates, where our DFT code's match a calculation with all the electrons."}, "notes": ["A Bader charge is not an oxidation state: in a salt it's usually smaller, and in an alloy it also counts how the atoms share the space.", "Our own script averages the atoms' charges, and gives any maximum of the density on a bond between two like atoms of a non-metal or metalloid to those atoms.", "Electrons between the atoms, as in an electride, count as an atom's unless the density has a maximum there."], "caution": "The crystal's structure or ground state is in some doubt; see the notes after the results.", "structure": {"cell": {"a": 6.454}, "sites": [["Mg", "8c", 0.25, 0.25, 0.25], ["Pd", "4a", 0, 0, 0], ["Ag", "4b", 0.5, 0.5, 0.5]], "relaxed_in": "r²SCAN", "starting_structure": "a calculated one from the Alexandria database"}, "values": {"mean_charges_e": {"Mg": 1.57, "Pd": -1.82, "Ag": -1.32}, "mean_basin_volumes_Å3": {"Mg": 5.9, "Pd": 28.9, "Ag": 26.6}}, "ground_state": {"method": "r²SCAN", "program": "our DFT code", "energy_above_hull_meV_per_atom": 7, "magnetic_order": "none"}, "notes_on_the_results": {"notes": ["The remaining notes are on the crystal's structure and ground state.", "Another structure of this formula, one from the Materials Project in space group P4/mmm, lies 6 meV per atom below the crystal."]}, "run_times": {"this_property": ["Our DFT code, r²SCAN single point with Bader charges (4 atoms, 15×15×15 k-mesh): 11 s on 4 vCPUs (Intel Xeon)."]}}